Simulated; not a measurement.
{"formula": "Ti2Pd3Cu3", "space_group": "R32", "property": "Bader charges", "method": {"name": "r²SCAN, with Bader's analysis of the density", "program": "our DFT code", "known_error": "In our tests on over 100 crystals, our DFT code's and VASP's mean charges of an element differed by 0.01 e in the median, and by about 0.3 e at most, in perchlorates, where our DFT code's match a calculation with all the electrons."}, "notes": ["A Bader charge is not an oxidation state: in a salt it's usually smaller, and in an alloy it also counts how the atoms share the space.", "Our own script averages the atoms' charges, and gives any maximum of the density on a bond between two like atoms of a non-metal or metalloid to those atoms.", "Electrons between the atoms, as in an electride, count as an atom's unless the density has a maximum there."], "structure": {"cell": {"a": 6.885, "c": 8.159}, "sites": [["Ti", "6c", 0, 0, 0.2558], ["Pd", "9d", 0.7405, 0, 0], ["Cu", "9e", 0.2673, 0, 0.5]], "relaxed_in": "r²SCAN", "starting_structure": "a calculated one from the Alexandria database"}, "values": {"mean_charges_e": {"Ti": 1.49, "Pd": -0.77, "Cu": -0.23}, "mean_basin_volumes_Å3": {"Ti": 9.8, "Pd": 17.5, "Cu": 13.2}}, "ground_state": {"method": "r²SCAN", "program": "our DFT code", "energy_above_hull_meV_per_atom": 47, "magnetic_order": "none"}, "run_times": {"this_property": ["Our DFT code, r²SCAN single point with Bader charges (8 atoms, 864 k-points): 37 s on 4 vCPUs (AMD EPYC)."]}}